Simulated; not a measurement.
{"material": "amorphous SiO₂/largely crystalline HfO₂ with an oxide layer of Tm", "family": "dipole layers between amorphous silica and largely crystalline hafnia", "design": {"dopant": "Tm", "codopant": null, "share": 50}, "added_cations_1e14_per_cm2": {"Tm": 7.26}, "method": "Learned potentials made this structure. NEP89 quenched the two films, and PET-MAD relaxed them, and then, with every mass set to 25 u, melted the middle of the stack at 5000 K, held it at 3200 K for 4.5 ps, cooled it to 1400 K in 9 ps and then to 100 K, and relaxed it. r²SCAN in our DFT code at 500 eV (PAW, Γ point, dipole correction) then relaxed it for up to 12 steps, towards 0.12 eV/Å. Atoms tagged 0 stayed where the potentials put them, and those tagged 2 moved as one body. The undoped stacks' and crystalline oxides' values were calculated beforehand in our DFT code, with the same PAW files. A threshold shift is the vacuum step of a blank, which is the same stack with a layer of HfO₂, less this stack's. The learned potential is poor for open 4f shells, so it melted Lu in place of Tm, and only the DFT relaxation tells the two apart. There Tm is trivalent, with its 4f electrons held in the core, so their levels are left out of the gap.", "check_against_measurements": "This method missed its check: for six elements, differences between mean shifts were 0.32 V off, where 0.25 was allowed and predicting no change gives 0.44. That supports a large change's direction, and not its size. The other quantities are unchecked. No measured shift was compared for Tm.", "limits": "There is no silicon channel, gate metal or fixed charge, and the layer was put at the interface by hand. The potentials have no explicit long-range electrostatics. PET-MAD's energies favour large dipoles more than r²SCAN's do, so it probably exaggerates differences between layers. The slab's free faces can set its gap. The melt's height is fixed by an assumed volume for each oxide, which the added thickness mostly repeats.", "note": "This is one small glass. Its step scatters from glass to glass by 0.6 to 1.2 V, depending on the layer, so only the mean of many is a prediction. A state's shares are as our DFT code divides it among the atoms, and another division would give other shares.", "caution": "Some of these results are doubtful; see the notes after them.", "zero_of_the_shifts": "The blank only adds HfO₂ to HfO₂, which should shift nothing, yet its vacuum step lies 0.26 ± 0.05 V from that of the stack with no layer, for an unknown cause. So the zero of these shifts is unsure by about that much, and those from the blank were mostly more negative than the measured ones.", "threshold_shift_of_all_cells_V": {"mean": -0.266, "standard_error": 0.083, "cells": 126, "mean_from_the_stack_with_no_layer": -0.01}, "r2SCAN": {"vacuum_step_hafnia_less_silica_eV": -0.759, "slab_gap_eV": 3.959, "highest_filled_state_shares": {"O": 0.95, "Si": 0.0, "Hf": 0.05, "Tm": 0.0}, "lowest_empty_state_shares": {"O": 0.44, "Si": 0.0, "Hf": 0.53, "Tm": 0.02}, "threshold_shift_V": -0.47, "largest_force_left_eV_per_angstrom": 1.658, "dopants": {"Tm": {"effective_coordination_number": 5.15, "oxygen_bond_angstrom": 2.21, "share_of_its_oxygens_on_Si": 0.41, "share_of_its_oxygens_on_Hf": 0.52}}, "Si_O_Si_bridges": 43, "oxygens_on_one_Si": 10, "O_O_bonds": 0}, "structure_from_the_learned_potentials": {"cell_angstrom": [10.5, 10.5, 29.0], "elements": "O Si O O Si Si O O O O O Si O Si O Si O O Si O O O O Si Si O Si O Si O Si O O O Si Si O O Si O O O Si O Si O Si Si Si O O O Si Si O O O Si O O O O O O O Si O O O O O O O O O Hf Hf O O O O O O O O Hf O O O O O O O Hf O O O O O O Hf Hf O O O O Hf O Hf Hf O O O Hf Hf O O O O Hf O O O Hf O Hf O O O Hf Hf Hf O Hf O Hf O Hf Hf Hf Hf O O Hf O O O Tm O O O Tm Tm O Tm O O O O Tm Tm O Tm Tm", "tags": "10000011001001100010110110111100101010111001000100110000111000100000101021221112222212211222121221111221111112211112122111212222222222111122111111111111111111111111", "positions_angstrom": [[8.446, 9.699, 9.703], [5.124, 1.172, 6.252], [5.323, 3.706, 8.59], [8.865, 1.651, 5.955], [7.66, 2.62, 6.474], [10.136, 1.412, 6.925], [8.804, 7.86, 14.094], [3.64, 0.316, 10.615], [8.237, 4.099, 6.221], [4.528, 6.225, 8.596], [9.275, 5.872, 12.257], [8.641, 9.618, 8.082], [7.549, 8.554, 5.23], [8.204, 6.724, 13.116], [2.724, 3.001, 12.403], [0.167, 6.698, 8.616], [8.772, 8.165, 7.38], [3.753, 8.69, 9.057], [2.861, 9.991, 9.489], [9.89, 0.076, 7.803], [9.702, 4.167, 10.216], [5.415, 1.595, 12.738], [0.75, 8.021, 7.82], [10.269, 5.456, 11.08], [1.044, 9.202, 11.749], [2.434, 0.303, 8.116], [5.806, 8.211, 11.529], [4.43, 8.095, 12.364], [2.261, 3.775, 11.054], [3.382, 4.39, 10.061], [5.025, 7.752, 8.64], [9.002, 6.321, 5.412], [6.308, 1.756, 10.272], [10.246, 2.674, 7.954], [9.068, 0.148, 10.865], [6.013, 2.256, 8.787], [9.945, 9.697, 11.839], [3.163, 4.462, 7.193], [10.357, 2.803, 9.587], [1.248, 4.985, 11.596], [5.999, 9.861, 11.65], [3.552, 1.296, 5.872], [1.809, 5.321, 6.89], [1.792, 10.354, 12.639], [9.44, 5.14, 6.44], [1.423, 5.681, 8.443], [2.34, 0.419, 6.506], [7.862, 4.504, 15.202], [8.935, 7.883, 5.771], [7.305, 10.165, 7.357], [1.475, 9.416, 10.191], [7.989, 0.727, 12.004], [4.047, 4.688, 8.585], [1.264, 8.144, 6.271], [5.156, 1.198, 7.89], [0.493, 4.634, 6.17], [5.995, 7.852, 9.946], [6.385, 0.955, 11.651], [9.716, 1.484, 10.282], [9.471, 5.82, 7.917], [0.996, 1.225, 6.1], [10.416, 8.448, 5.367], [7.787, 5.404, 16.623], [2.024, 6.709, 6.024], [6.22, 2.295, 5.762], [6.49, 9.203, 6.309], [7.465, 2.416, 8.078], [5.609, 8.139, 7.165], [10.311, 6.815, 10.164], [2.268, 9.375, 5.983], [1.386, 2.781, 10.103], [5.518, 10.246, 5.574], [4.408, 5.027, 23.72], [3.286, 4.644, 19.58], [6.892, 10.276, 21.952], [8.367, 3.277, 23.339], [10.181, 6.689, 19.278], [5.363, 8.48, 20.04], [6.91, 0.53, 15.082], [1.643, 3.273, 21.953], [4.41, 8.525, 23.716], [6.89, 3.278, 21.956], [9.615, 3.285, 21.752], [4.411, 1.526, 23.717], [10.089, 0.774, 14.474], [5.778, 5.027, 22.247], [4.368, 10.278, 21.76], [1.435, 2.325, 15.724], [3.299, 1.102, 14.46], [1.643, 6.773, 21.956], [1.968, 1.521, 23.767], [9.662, 1.528, 23.705], [5.411, 1.49, 20.093], [0.529, 5.024, 22.238], [3.224, 2.328, 18.511], [7.222, 8.528, 23.768], [1.967, 5.021, 23.768], [0.484, 3.181, 17.929], [5.234, 6.752, 18.026], [8.253, 7.497, 18.509], [3.059, 1.286, 16.633], [0.532, 8.522, 22.236], [4.364, 6.779, 21.761], [1.426, 0.124, 17.416], [6.298, 3.708, 18.126], [0.949, 1.583, 20.156], [4.677, 10.203, 19.382], [5.7, 5.187, 20.116], [6.575, 1.726, 16.533], [0.533, 1.523, 22.235], [7.223, 1.526, 23.766], [6.472, 0.101, 18.031], [6.735, 3.365, 15.093], [8.107, 9.476, 18.069], [4.867, 3.316, 19.476], [1.968, 8.524, 23.767], [10.426, 5.666, 17.444], [6.892, 6.776, 21.957], [1.645, 10.274, 21.95], [4.087, 6.645, 19.639], [2.703, 8.143, 15.476], [0.382, 8.196, 17.647], [9.661, 5.029, 23.712], [1.649, 3.387, 19.574], [9.663, 8.525, 23.708], [8.368, 6.775, 23.34], [4.363, 3.282, 21.762], [9.615, 6.777, 21.751], [7.221, 5.026, 23.77], [3.113, 3.272, 23.346], [8.369, 10.275, 23.337], [5.78, 1.526, 22.245], [9.618, 10.277, 21.751], [3.115, 10.272, 23.343], [0.295, 8.419, 20.173], [9.174, 4.003, 17.719], [2.757, 9.585, 19.434], [6.833, 5.746, 18.459], [3.115, 6.772, 23.346], [5.781, 8.527, 22.245], [0.835, 10.214, 19.469], [3.044, 4.72, 14.697], [0.665, 5.08, 20.089], [2.398, 8.603, 17.324], [4.677, 2.37, 16.231], [1.33, 7.805, 12.414], [9.528, 0.142, 18.635], [4.424, 3.052, 14.173], [3.983, 10.134, 17.33], [8.631, 5.092, 19.279], [2.55, 7.026, 18.515], [1.383, 1.642, 13.656], [8.469, 10.05, 14.112], [9.416, 4.003, 15.468], [10.196, 1.097, 16.574], [8.432, 2.189, 17.197], [8.836, 9.454, 16.257], [7.068, 7.461, 12.228], [7.533, 5.561, 14.028], [3.933, 10.318, 12.647], [9.763, 7.285, 16.057], [0.664, 6.265, 14.89], [2.436, 6.803, 13.898], [1.225, 4.538, 15.908]]}, "structure_after_r2SCAN": {"cell_angstrom": [10.5, 10.5, 29.0], "elements": "O Si O O Si Si O O O O O Si O Si O Si O O Si O O O O Si Si O Si O Si O Si O O O Si Si O O Si O O O Si O Si O Si Si Si O O O Si Si O O O Si O O O O O O O Si O O O O O O O O O Hf Hf O O O O O O O O Hf O O O O O O O Hf O O O O O O Hf Hf O O O O Hf O Hf Hf O O O Hf Hf O O O O Hf O O O Hf O Hf O O O Hf Hf Hf O Hf O Hf O Hf Hf Hf Hf O O Hf O O O Tm O O O Tm Tm O Tm O O O O Tm Tm O Tm Tm", "tags": "10000011001001100010110110111100101010111001000100110000111000100000101021221112222212211222121221111221111112211112122111212222222222111122111111111111111111111111", "positions_angstrom": [[8.448, 9.67, 9.695], [5.124, 1.172, 6.252], [5.323, 3.706, 8.59], [8.865, 1.651, 5.955], [7.66, 2.62, 6.474], [10.136, 1.412, 6.925], [8.978, 7.771, 13.974], [3.631, 0.252, 10.677], [8.237, 4.099, 6.221], [4.528, 6.225, 8.596], [9.269, 5.756, 12.234], [8.641, 9.618, 8.082], [7.549, 8.554, 5.23], [8.231, 6.731, 12.996], [2.842, 3.142, 12.389], [0.167, 6.698, 8.616], [8.772, 8.165, 7.38], [3.753, 8.69, 9.057], [2.866, 9.999, 9.501], [9.89, 0.076, 7.803], [9.722, 4.158, 10.174], [5.406, 1.546, 12.699], [0.75, 8.021, 7.82], [10.278, 5.445, 11.042], [1.058, 9.281, 11.723], [2.434, 0.303, 8.116], [5.846, 8.154, 11.453], [4.504, 7.82, 12.258], [2.268, 3.805, 11.037], [3.372, 4.415, 10.04], [5.025, 7.752, 8.64], [9.002, 6.321, 5.412], [6.293, 1.683, 10.243], [10.246, 2.674, 7.954], [9.047, 0.144, 10.839], [6.013, 2.256, 8.787], [9.945, 9.736, 11.838], [3.163, 4.462, 7.193], [10.377, 2.782, 9.585], [1.25, 5.0, 11.571], [5.914, 9.784, 11.668], [3.552, 1.296, 5.872], [1.809, 5.321, 6.89], [1.783, 10.432, 12.609], [9.44, 5.14, 6.44], [1.423, 5.681, 8.443], [2.34, 0.419, 6.506], [7.778, 4.591, 14.935], [8.935, 7.883, 5.771], [7.305, 10.165, 7.357], [1.448, 9.448, 10.156], [7.938, 0.668, 11.954], [4.047, 4.688, 8.585], [1.264, 8.144, 6.271], [5.156, 1.198, 7.89], [0.493, 4.634, 6.17], [6.066, 7.863, 9.866], [6.325, 0.862, 11.617], [9.693, 1.484, 10.272], [9.471, 5.82, 7.917], [0.996, 1.225, 6.1], [10.416, 8.448, 5.367], [7.697, 5.446, 16.37], [2.024, 6.709, 6.024], [6.22, 2.295, 5.762], [6.49, 9.203, 6.309], [7.465, 2.416, 8.078], [5.609, 8.139, 7.165], [10.299, 6.82, 10.16], [2.268, 9.375, 5.983], [1.395, 2.75, 10.151], [5.518, 10.246, 5.574], [4.398, 4.906, 23.345], [3.227, 4.67, 19.165], [6.882, 10.154, 21.578], [8.357, 3.155, 22.965], [10.003, 6.477, 19.202], [5.642, 8.41, 19.726], [7.015, 0.477, 14.886], [1.632, 3.151, 21.579], [4.4, 8.403, 23.342], [6.879, 3.156, 21.582], [9.604, 3.163, 21.377], [4.4, 1.404, 23.342], [10.148, 0.935, 14.392], [5.767, 4.906, 21.872], [4.357, 10.157, 21.385], [1.663, 2.559, 15.589], [3.353, 1.158, 14.317], [1.632, 6.651, 21.581], [1.958, 1.399, 23.392], [9.652, 1.407, 23.331], [5.397, 1.41, 19.72], [0.519, 4.902, 21.864], [3.262, 2.394, 18.196], [7.212, 8.406, 23.393], [1.957, 4.899, 23.394], [0.485, 3.156, 17.693], [5.304, 6.867, 17.703], [8.35, 7.46, 18.285], [3.199, 1.333, 16.384], [0.522, 8.401, 21.862], [4.354, 6.657, 21.387], [1.716, 0.188, 17.202], [6.331, 3.681, 17.853], [1.186, 1.357, 19.779], [4.906, 10.054, 19.007], [5.59, 5.196, 19.75], [6.703, 1.7, 16.305], [0.522, 1.401, 21.861], [7.213, 1.404, 23.392], [6.666, 0.058, 17.828], [6.777, 3.342, 14.828], [8.288, 9.444, 17.908], [4.871, 3.285, 19.145], [1.958, 8.403, 23.393], [10.472, 5.72, 17.296], [6.881, 6.654, 21.583], [1.635, 10.152, 21.576], [3.948, 6.685, 19.121], [3.335, 8.644, 14.741], [0.804, 8.416, 17.12], [9.651, 4.907, 23.338], [1.676, 3.249, 19.295], [9.652, 8.403, 23.333], [8.358, 6.653, 22.966], [4.352, 3.16, 21.387], [9.605, 6.656, 21.377], [7.21, 4.904, 23.395], [3.103, 3.15, 22.971], [8.358, 10.153, 22.963], [5.769, 1.404, 21.871], [9.608, 10.155, 21.377], [3.104, 10.151, 22.968], [0.358, 8.247, 19.737], [9.238, 4.058, 17.304], [3.064, 8.725, 18.932], [6.819, 5.743, 18.206], [3.104, 6.651, 22.971], [5.77, 8.405, 21.87], [1.111, 9.936, 19.0], [3.542, 4.978, 14.663], [0.646, 4.942, 19.793], [2.736, 8.484, 16.691], [4.86, 2.352, 16.05], [1.333, 7.872, 12.365], [9.799, 0.049, 18.394], [4.587, 3.142, 14.044], [4.187, 10.155, 17.077], [8.556, 4.962, 18.996], [2.818, 6.514, 17.293], [1.449, 1.81, 13.562], [8.65, 10.009, 14.024], [9.342, 4.206, 15.168], [10.446, 1.214, 16.481], [8.562, 2.168, 16.914], [8.942, 9.372, 16.102], [7.233, 7.578, 12.07], [7.324, 5.648, 13.804], [3.908, 10.153, 12.824], [9.989, 7.289, 15.888], [1.253, 6.516, 15.01], [2.817, 6.906, 13.596], [1.998, 4.938, 16.123]]}, "notes_on_the_results": {"known_limit": "Where our DFT code holds a lanthanide's 4f shell in the core, it uses pslibrary's PAW files with an added f projector. That projector was set by agreement with VASP, so a repeat in VASP isn't wholly independent. "}, "run_times": ["melt and quench of 2 cells with the learned potential PET-MAD, 64 runs (164 atoms): 2,026 to 4,630 s each on 4 vCPUs (AMD EPYC, Intel Xeon).", "r²SCAN relaxation in our DFT code, 127 runs (164 atoms): 117 to 1,345 s each on 16 vCPUs (AMD EPYC, Intel Xeon).", "HSE06 single point in our DFT code, 4 runs (164 atoms): 503 to 930 s each on 16 vCPUs (AMD EPYC, Intel Xeon)."]}